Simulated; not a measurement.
{"formula": "RbLi2Be2F7", "space_group": "P2_1/c", "property": "relaxed structure and formation energy", "method": {"name": "r²SCAN", "program": "dft", "known_error": "On oxides and halides in our tests, it missed measured formation enthalpies by 0.07 eV per atom and volumes by 1% on average. Its competing phases and elements may have used any of our builds. Put on one zero, their energies agreed within 0.13 meV per atom in nine of ten, but about one magnetic run in fifty ended in another state."}, "notes": ["A learned potential took the relaxation's first steps, and DFT finished it. No distortion of lower symmetry was looked for, except any that an order of spins or orbitals brings, so the crystal may be unstable against one.", "The hull is built from a list of measured and predicted phases of these elements, in the same method. Most of those were relaxed by a learned potential and then loosely by DFT, which in a few left the potential's cell as it was.", "A label such as Li1 counts that element's sites, in the structure's order.", "The formation energy is relative to bcc Rb, bcc Li, hcp Be and F₂ molecules.", "Our list of phases has no other structure of this formula, so none was compared.", "The gap of a halide in r²SCAN is typically 25 to 35% too narrow, by our tests."], "structure": {"cell": {"a": 12.227, "b": 4.906, "c": 9.965, "beta": 90.7}, "sites": [["Rb", "4e", 0.2495, 0.2351, 0.1423], ["Li", "4e", -0.0002, 0.196, 0.3447], ["Li", "4e", 0.498, 0.2114, 0.3537], ["Be", "4e", 0.1291, 0.6946, 0.4083], ["Be", "4e", 0.3638, 0.7361, 0.3945], ["F", "4e", 0.0351, 0.6696, 0.8262], ["F", "4e", 0.1242, 0.727, 0.0567], ["F", "4e", 0.1236, 0.1156, 0.8905], ["F", "4e", 0.2412, 0.6998, 0.8489], ["F", "4e", 0.3799, 0.0728, 0.8902], ["F", "4e", 0.3847, 0.6511, 0.0353], ["F", "4e", 0.4383, 0.6159, 0.7926]], "relaxed_in": "r²SCAN", "before_relaxation": {"source": "a calculated one from the Materials Project", "space_group": "P2_1/c", "cell": {"a": 12.586, "b": 5.025, "c": 10.196, "beta": 90.19}, "sites": [["Rb", "4e", 0.2501, 0.2329, 0.1403], ["Li", "4e", 0.0007, 0.2071, 0.3479], ["Li", "4e", 0.499, 0.2099, 0.3504], ["Be", "4e", 0.1322, 0.7139, 0.4027], ["Be", "4e", 0.3659, 0.7248, 0.399], ["F", "4e", 0.0481, 0.6436, 0.8133], ["F", "4e", 0.1204, 0.6972, 0.0468], ["F", "4e", 0.1218, 0.0919, 0.8895], ["F", "4e", 0.2478, 0.6999, 0.8503], ["F", "4e", 0.3796, 0.0805, 0.8895], ["F", "4e", 0.3816, 0.6761, 0.0411], ["F", "4e", 0.4446, 0.6298, 0.8041]]}}, "values": {"formation_energy_eV_per_atom": -3.367, "energy_above_hull_meV_per_atom": 0, "cohesive_energy_eV_per_atom": 4.84, "band_gap_eV": 8.31, "gap_is_direct": false, "least_direct_gap_eV": 8.38, "density_g_per_cm3": 2.78, "volume_Å3_per_atom": 12.45, "magnetic_order": "none", "dimensions_of_bonding": 3, "is_polar": false, "nearest_neighbours_Å": {"Be–F": 1.53, "Li–F": 1.82, "Rb–F": 2.84}, "neighbours": {"Rb": "12 F at 2.84 to 3.53 Å and 1 Be at 3.46 Å [2 more F at 3.71 to 3.78 Å]", "Li1 and Li2": "4 F at 1.82 to 1.87 Å [LiF₄ tetrahedron, angles 102 to 126°]", "Be1 and Be2": "4 F at 1.53 to 1.59 Å [BeF₄ tetrahedron]", "F1 and F7": "1 Be at 1.55 Å, 2 Li at 1.85 to 1.87 Å and 1 Rb at 3.23 to 3.53 Å", "F2, F3 and F5": "1 Be at 1.53 Å, 1 Li at 1.82 to 1.83 Å and 2 Rb at 2.98 to 3.10 Å", "F4": "2 Be at 1.59 Å (130° apart) and 1 Rb at 2.97 Å", "F6": "1 Be at 1.53 Å, 1 Li at 1.83 Å and 2 Rb at 2.84 and 3.48 Å"}, "shortest_distances_of_other_pairs_Å": {"Be–Be": 2.88, "Li–Be": 2.88, "Li–Li": 3.1, "Rb–Li": 3.68}, "lowest_mixture_of_other_formulas": [{"formula": "Li2BeF4", "space_group": "R-3", "share_of_atoms": 0.389, "formation_energy_eV_per_atom": -3.331, "structure_is_from": "the Materials Project"}, {"formula": "RbLiBeF4", "space_group": "P6_3", "share_of_atoms": 0.389, "formation_energy_eV_per_atom": -3.334, "structure_is_by_analogy": true}, {"formula": "RbBe2F5", "space_group": "P1", "share_of_atoms": 0.222, "formation_energy_eV_per_atom": -3.434, "structure_is_from": "the Materials Project"}], "energy_above_that_mixture_meV_per_atom": -12}, "notes_on_the_results": {"notes": ["Through its 4 F, each Li shares corners with 2 Li (Li–F–Li 112 to 119°) and 4 Be. Through its 4 F, each Be shares corners with 4 Li and 1 Be (Be–F–Be 130°). That count leaves out Rb.", "The relaxed crystal is itself among the listed phases, one from the Materials Project, and the Materials Project or the COD lists a sample in its space group.", "No moments survive from a start with parallel spins.", "The band gap is indirect, from a point near k = (0, 0.43, 0) to Γ. The least direct gap lies at Γ. Here k is in the reciprocal axes of the conventional cell."]}, "run_times": {"relaxation_and_ground_state": ["The learned potential PET-MAD, first guess at the structure, which DFT may not use (48 atoms): 14 s on 4 vCPUs (Intel Xeon).", "r²SCAN single point, 2 runs (48 atoms): 14 s (16 k-points, spin-polarised) and 16 s (72 k-points) on 16 vCPUs (AMD EPYC).", "r²SCAN relaxation (48 atoms, 16 k-points, 10 steps): 24 s on 16 vCPUs (AMD EPYC).", "r²SCAN single point with band energies, 3 runs (48 atoms, 16 k-points): from 10 s (bands at 9 k-points) to 24 s (bands at 60 k-points) on 16 vCPUs (AMD EPYC), summing to 47 s.", "Together these used 28 vCPU-minutes."]}}